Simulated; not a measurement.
{"material": "amorphous Sb₂₃Sn₉Te₆₈", "family": "selector and phase-change alloys", "design": {"base": "Te", "second": "Sn", "second_percent": 9, "third": "Sb", "third_percent": 23, "fourth": null, "fourth_percent": 0}, "nominal_atomic_percent": {"Sb": 23.0, "Sn": 9.0, "Te": 68.0}, "method": "One cell of this glass, which learned potentials quenched from the melt and DFT then relaxed. One cell's values scatter about the glass's. The melts were cooled under a load, which was chosen to bring six trial glasses near their measured densities. So fast a quench leaves more disorder than a real glass has, and the composition may really crystallise or unmix. The cells were relaxed in r²SCAN+rVV10 at one k-point, without spin, first by VASP and then more tightly by our DFT code, which moved this cell's atoms by up to 0.05 Å. The density, the neighbours, the spectrum and HSE06's levels are our DFT code's, of the cells as it left them. The moduli, the formation energy and any dielectric constant are VASP's, of the cells as VASP had left them. A cell counts as relaxed if no force is over 0.15 eV/Å. A learned potential proposes how the ions follow a strain or a field, and directions in which it slides are pinned. That can leave one cell's modulus a fifth too high. The moduli are Voigt's averages, an upper bound. Neighbours are counted within 0.4 Å of the sum of their covalent radii but not across four-membered rings, and their means are over the atoms. The mean bond length averages each kind of bond's median. The formation energy is from the elements' crystals and molecules, whose runs had their own cutoff and k-meshes, with no correction. The electrons' responses are plain r²SCAN's. The spectrum is our DFT code's, of independent electrons on a 2×2×2 mesh, with the empty bands raised by HSE06's shift. Tauc's line is fitted where α is 100,000 to 400,000 per cm. The index is at 1550 nm, from that spectrum alone. The index leaves out the defects' absorption, below the Tauc gap or under 0.25 eV in r²SCAN. A nearly gapless cell's index can be a fifth from the others'. In plain r²SCAN this cell's gap is 0.30 eV at Γ, but 0.01 eV on the spectrum's mesh, so a gap at Γ overstates its band gap.", "check_against_measurements": {"summary": "Against measurements on chalcogenide films and glasses, this method's mean error, and its root-mean-square error in a change, were: density 3% low and 4% (32 cases, and 1 with no value); Young's modulus 14% low and 20% (32 cases); index 7% high and 11% (18 cases); dielectric constant κ 4% high and 24% (8 cases, and 2 with no value); Tauc gap 22% low and 29% (27 cases). Over amorphous materials of all sorts, they were 1% high and 2% for 50 bond lengths, and 1% high and 13% for 53 coordination numbers. Between like materials the Tauc gap did no better than predicting no change. There were too few cases to judge dielectric constant κ. No formation energy or thermal conductivity was compared. The check didn't have our DFT code's relaxation, spectra and levels, so the errors with those are untested.", "properties": {"density": {"bar": "met", "least_change_taken_as_resolved": "10%"}, "Young's modulus": {"bar": "missed, with an error in a change of 20%, against a bar of 13% and 44% for predicting no change", "least_change_taken_as_resolved": "22%"}, "refractive index": {"bar": "missed, with an error in a change of 11%, against a bar of 3.5% and 22% for predicting no change", "least_change_taken_as_resolved": "13%"}, "mean bond length": {"bar": "missed, with an error in a change of 2.7% among films, against a bar of 2% and 22% for predicting no change", "least_change_taken_as_resolved": "4%"}, "mean coordination number": {"bar": "missed, with an error in a change of 13% (15% among films), against a bar of 10% and 69% for predicting no change", "least_change_taken_as_resolved": "17%"}}, "failed": {"Tauc gap, between like materials": "an error in a change of 29%, against a bar of 9% and 24% for predicting no change"}}, "atoms_in_the_cell": {"Sb": 24, "Sn": 9, "Te": 70}, "density_g_per_cm3": 5.903, "youngs_modulus_gpa": null, "mean_coordination": 2.718, "mean_bond_length_angstrom": 2.908, "formation_energy_ev_per_atom": -0.004, "refractive_index": null, "bulk_modulus_gpa": null, "shear_modulus_gpa": null, "hse06_gap_between_levels_at_gamma_ev": 0.432, "failures": ["It gave no response to a field. As VASP had left it, its gap in r²SCAN is under 0.25 eV, which is too narrow for a finite field."], "structure_from_the_learned_potential": {"cubic_cell_side_angstrom": 15.222, "positions_angstrom": {"Sb": [[5.087, 8.404, 6.621], [11.13, 14.706, 9.262], [2.144, 9.363, 11.485], [3.256, 15.021, 8.538], [3.437, 11.013, 14.598], [1.594, 2.013, 0.934], [13.795, 5.86, 4.519], [14.451, 3.282, 12.203], [11.564, 8.638, 10.829], [13.264, 10.943, 7.31], [14.392, 6.262, 9.762], [3.425, 11.662, 4.209], [1.66, 3.531, 7.313], [10.105, 2.111, 14.029], [15.075, 13.151, 4.08], [7.672, 6.883, 9.451], [13.875, 12.607, 0.5], [8.945, 11.796, 11.756], [7.2, 12.795, 4.684], [7.139, 1.803, 11.241], [12.112, 11.282, 12.589], [7.512, 5.349, 5.218], [4.482, 2.936, 3.689], [1.572, 0.271, 12.048]], "Sn": [[10.86, 3.904, 7.283], [7.198, 4.435, 0.533], [9.598, 12.054, 1.054], [8.777, 11.186, 7.22], [13.697, 1.642, 4.99], [1.221, 8.934, 2.626], [11.061, 13.127, 4.596], [10.629, 3.423, 2.944], [5.919, 10.603, 1.337]], "Te": [[4.95, 9.717, 12.509], [11.825, 6.457, 12.723], [11.182, 10.262, 5.499], [13.617, 3.582, 2.726], [1.543, 6.121, 4.633], [6.812, 14.238, 8.982], [1.531, 4.915, 1.555], [1.887, 5.606, 9.345], [10.142, 4.608, 0.159], [4.374, 14.993, 11.171], [7.988, 3.964, 7.615], [0.87, 1.295, 8.914], [4.167, 5.699, 1.651], [7.528, 6.942, 2.148], [8.683, 8.648, 11.527], [9.548, 14.668, 11.552], [14.019, 12.524, 10.873], [10.691, 5.863, 4.695], [13.789, 0.042, 12.613], [8.123, 10.463, 3.376], [5.221, 11.703, 6.504], [9.005, 14.807, 7.327], [14.556, 6.092, 12.958], [10.776, 7.593, 2.315], [1.516, 7.975, 6.839], [4.328, 7.243, 14.36], [13.298, 13.771, 6.425], [14.166, 15.086, 2.289], [8.241, 14.74, 2.046], [7.947, 8.291, 6.784], [7.311, 1.413, 14.042], [6.862, 11.579, 9.775], [11.399, 2.438, 9.818], [7.504, 3.136, 3.226], [14.587, 9.059, 10.277], [1.217, 12.739, 8.618], [5.441, 0.835, 5.413], [13.573, 7.609, 7.221], [4.371, 1.674, 1.185], [10.658, 0.732, 1.376], [5.002, 7.831, 9.428], [6.917, 5.703, 12.238], [1.859, 14.466, 14.694], [0.684, 10.229, 5.367], [10.968, 11.5, 9.137], [12.546, 11.433, 2.694], [11.045, 6.991, 8.434], [7.439, 12.215, 14.189], [7.592, 8.445, 15.069], [13.545, 9.838, 14.533], [2.105, 14.666, 5.138], [5.261, 13.349, 2.614], [4.75, 5.58, 5.914], [4.846, 2.196, 7.729], [5.141, 3.827, 11.285], [4.19, 9.059, 3.302], [3.005, 10.717, 9.072], [14.036, 3.872, 7.003], [10.397, 9.319, 15.035], [1.913, 2.934, 13.081], [1.828, 8.335, 14.753], [10.784, 1.615, 5.392], [13.436, 2.177, 14.551], [1.438, 11.75, 1.776], [13.621, 7.571, 2.094], [11.435, 13.494, 14.398], [1.313, 11.746, 12.763], [4.566, 13.754, 14.395], [1.629, 1.991, 4.124], [9.297, 3.817, 11.25]]}}, "structure_relaxed_by_dft": {"cubic_cell_side_angstrom": 15.376, "positions_angstrom": {"Sb": [[5.184, 8.49, 6.664], [11.133, 14.804, 9.456], [2.606, 9.668, 11.505], [3.398, 15.324, 8.723], [3.608, 11.182, 14.736], [1.74, 2.011, 0.912], [13.836, 5.994, 4.572], [14.814, 3.895, 12.746], [12.175, 8.374, 11.314], [13.263, 11.264, 7.461], [14.551, 5.939, 9.523], [3.432, 11.902, 4.223], [1.608, 3.504, 7.24], [10.047, 2.375, 14.141], [15.143, 13.253, 3.999], [7.739, 7.103, 9.62], [13.927, 12.842, 0.446], [8.972, 11.76, 11.793], [7.354, 12.894, 4.634], [7.16, 1.708, 11.312], [12.159, 11.462, 12.605], [7.435, 5.455, 5.226], [4.434, 2.875, 3.864], [1.657, 0.412, 12.262]], "Sn": [[10.835, 3.672, 7.294], [7.066, 4.636, 0.671], [9.813, 12.157, 0.841], [8.872, 11.278, 7.216], [13.812, 1.73, 4.815], [1.334, 9.069, 2.703], [11.024, 13.328, 4.717], [10.63, 3.526, 2.957], [5.936, 10.773, 1.279]], "Te": [[5.175, 10.246, 12.628], [11.938, 6.003, 12.895], [11.347, 10.411, 5.554], [13.612, 3.788, 2.682], [1.367, 6.28, 4.655], [6.873, 14.342, 9.029], [1.442, 4.874, 1.802], [1.966, 5.665, 9.08], [10.028, 4.824, 0.313], [4.551, 15.063, 11.289], [7.934, 3.97, 7.631], [1.019, 1.463, 9.152], [4.061, 5.948, 1.936], [7.385, 7.132, 2.242], [8.918, 8.606, 11.735], [9.481, 14.716, 11.683], [14.361, 12.282, 10.966], [10.66, 5.889, 4.721], [14.122, 15.317, 12.644], [8.288, 10.686, 3.129], [5.41, 11.768, 6.386], [9.124, 14.828, 7.401], [14.146, 5.933, 14.546], [10.823, 7.676, 2.471], [1.581, 8.092, 6.886], [4.126, 6.633, 14.653], [13.281, 13.992, 6.491], [14.319, 15.248, 2.179], [8.621, 14.783, 1.892], [8.044, 8.417, 6.638], [7.314, 1.624, 14.164], [6.955, 11.664, 9.723], [11.441, 2.36, 9.85], [7.491, 3.243, 3.232], [15.053, 8.077, 11.256], [1.466, 13.134, 8.743], [5.506, 0.723, 5.387], [13.756, 7.793, 7.479], [4.52, 1.815, 1.268], [10.791, 0.961, 1.272], [5.1, 8.031, 9.496], [6.865, 5.659, 12.037], [1.955, 14.603, 14.853], [0.829, 10.419, 5.402], [11.02, 11.428, 9.277], [12.416, 11.742, 2.558], [11.413, 6.978, 8.911], [7.478, 12.311, 14.331], [7.449, 8.563, 15.251], [13.362, 9.94, 14.641], [1.952, 14.737, 5.194], [5.358, 13.52, 2.524], [4.755, 5.674, 6.02], [5.399, 2.164, 7.739], [5.169, 3.733, 10.993], [4.284, 9.324, 3.334], [3.094, 10.967, 8.972], [14.146, 3.786, 7.01], [10.438, 9.308, 15.118], [2.132, 3.027, 13.383], [2.136, 8.519, 14.763], [10.83, 1.569, 5.287], [13.663, 2.026, 14.461], [1.426, 11.929, 1.831], [13.654, 7.946, 2.397], [11.656, 13.767, 14.354], [1.243, 11.794, 12.817], [4.698, 14.059, 14.665], [1.614, 1.878, 4.039], [9.274, 3.885, 11.203]]}}, "structure_as_vasp_had_left_it": {"cubic_cell_side_angstrom": 15.375, "positions_angstrom": {"Sb": [[5.156, 8.488, 6.651], [11.15, 14.801, 9.446], [2.608, 9.659, 11.521], [3.405, 15.317, 8.707], [3.591, 11.18, 14.744], [1.738, 2.012, 0.931], [13.835, 5.996, 4.569], [14.812, 3.886, 12.722], [12.152, 8.387, 11.297], [13.265, 11.252, 7.468], [14.546, 5.958, 9.533], [3.421, 11.905, 4.22], [1.616, 3.51, 7.241], [10.056, 2.364, 14.127], [15.132, 13.256, 4.014], [7.736, 7.098, 9.592], [13.925, 12.829, 0.448], [8.971, 11.756, 11.8], [7.353, 12.884, 4.65], [7.147, 1.689, 11.314], [12.142, 11.464, 12.6], [7.456, 5.462, 5.228], [4.464, 2.884, 3.866], [1.655, 0.405, 12.256]], "Sn": [[10.849, 3.673, 7.277], [7.077, 4.624, 0.652], [9.81, 12.159, 0.858], [8.864, 11.28, 7.209], [13.826, 1.728, 4.808], [1.316, 9.059, 2.718], [11.015, 13.355, 4.737], [10.64, 3.522, 2.943], [5.943, 10.768, 1.279]], "Te": [[5.18, 10.261, 12.635], [11.935, 5.988, 12.851], [11.337, 10.418, 5.55], [13.625, 3.79, 2.671], [1.375, 6.291, 4.66], [6.874, 14.347, 9.032], [1.454, 4.884, 1.824], [1.967, 5.678, 9.087], [10.038, 4.823, 0.299], [4.552, 15.058, 11.291], [7.957, 3.982, 7.64], [1.018, 1.461, 9.152], [4.089, 5.95, 1.957], [7.388, 7.125, 2.237], [8.918, 8.6, 11.726], [9.49, 14.717, 11.681], [14.345, 12.292, 10.946], [10.669, 5.881, 4.724], [14.112, 15.292, 12.617], [8.287, 10.672, 3.136], [5.389, 11.762, 6.398], [9.13, 14.833, 7.392], [14.133, 5.93, 14.516], [10.82, 7.678, 2.463], [1.592, 8.106, 6.911], [4.14, 6.62, 14.662], [13.29, 13.999, 6.505], [14.324, 15.257, 2.181], [8.626, 14.78, 1.921], [8.031, 8.416, 6.625], [7.311, 1.622, 14.173], [6.947, 11.662, 9.717], [11.462, 2.358, 9.837], [7.504, 3.236, 3.22], [15.044, 8.126, 11.236], [1.435, 13.133, 8.778], [5.521, 0.718, 5.394], [13.743, 7.801, 7.463], [4.526, 1.817, 1.263], [10.804, 0.951, 1.273], [5.097, 8.039, 9.496], [6.875, 5.646, 12.02], [1.944, 14.604, 14.865], [0.824, 10.428, 5.409], [11.009, 11.422, 9.27], [12.41, 11.751, 2.575], [11.4, 6.977, 8.885], [7.474, 12.322, 14.342], [7.443, 8.546, 15.232], [13.356, 9.944, 14.644], [1.966, 14.732, 5.201], [5.36, 13.522, 2.523], [4.762, 5.657, 6.027], [5.373, 2.162, 7.753], [5.157, 3.725, 10.987], [4.273, 9.316, 3.34], [3.078, 10.967, 8.98], [14.145, 3.801, 7.007], [10.42, 9.304, 15.118], [2.129, 3.025, 13.383], [2.137, 8.503, 14.767], [10.833, 1.56, 5.275], [13.651, 2.017, 14.437], [1.412, 11.924, 1.832], [13.659, 7.954, 2.382], [11.646, 13.767, 14.359], [1.248, 11.792, 12.835], [4.692, 14.06, 14.676], [1.627, 1.889, 4.057], [9.282, 3.873, 11.197]]}}, "notes_on_the_results": {"why_null": "Values of refractive_index that aren't known to be sound are left out. Values of youngs_modulus_gpa, bulk_modulus_gpa and shear_modulus_gpa that aren't known to be sound are left out."}, "run_times": ["melt and quench on a learned NEP in LAMMPS, and an anneal on PET-MAD-S 1.6, 6 runs (97 to 103 atoms): 605 to 1,348 s each on 4 vCPUs (AMD EPYC, Intel Xeon).", "r²SCAN+rVV10 relaxation in our DFT code, 5 runs (97 to 103 atoms): 69 to 176 s each on 8 vCPUs (AMD EPYC).", "r²SCAN optical spectrum and HSE06 levels in our DFT code, 5 runs (97 to 103 atoms): 135 to 152 s each on 16 vCPUs (AMD EPYC)."]}